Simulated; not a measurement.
{"formula": "MgAgAu6", "space_group": "P-6m2", "property": "orbital make-up of the electronic states", "method": {"name": "r²SCAN, with Löwdin's projections of the states", "program": "our DFT code", "known_error": "In our tests on 61 crystals, our DFT code and VASP agreed within 0.05 eV on a centre and 1 point on a share nine times in ten, but another choice of orbitals often changes a share by 10 to 60% of itself, and typically moves a centre by 0.1 eV, or by 0.3 for an early metal's d and 0.7 for a metal's p."}, "notes": ["Our DFT code projects the states on free atoms' orbitals, made orthogonal by Löwdin's method, and our own script averages over energy, so counts and shares are approximate.", "A shell's centre is the mean energy of the middle 80% of its filled states, over all its element's atoms, and its marks are the means around their 10% and 90% points. Its count includes its share of the bonds, so a formally empty shell has one too.", "Energies are from the Fermi level, and states are counted down to −12 eV. A shell may have gaps between its marks, so its centre is a mean and needn't be a level. Weight in a distant band can pull a mark far out, and the centre too.", "Densities of states are of both spins, and are converged to about 5%, except beside narrow peaks and in dips. Those at the Fermi level are averaged over about 0.1 eV, so beside a steep edge they take in its tail.", "These states are calculated without spin–orbit coupling, which would split Au 5d."], "caution": "Some of these results are doubtful; see the notes after them.", "values": {"filled_shells": {"Ag 4d": {"electrons_per_atom": 9.9, "centre_eV": -4.53, "lower_mark_eV": -6.3, "upper_mark_eV": -2.8}, "Au 5d": {"electrons_per_atom": 9.8, "centre_eV": -4.49, "lower_mark_eV": -6.3, "upper_mark_eV": -2.6}}, "states_at_the_fermi_level_per_eV_per_atom": 0.32, "mean_states_per_eV_per_atom_in_ranges_from_the_fermi_level": {"−1.5 to 0 eV": 0.26, "−0.3 to 0 eV": 0.34, "0 to 0.3 eV": 0.31, "0 to 1.5 eV": 0.27}, "shares_at_the_fermi_level_percent": {"Au 5d": 22, "Ag 4d": 2, "the rest": 76}, "states_at_the_fermi_level_per_eV_per_atom_of_its_element": {"Ag 4d": 0.045, "Au 5d": 0.094}}, "structure": {"cell": {"a": 5.78, "c": 4.811}, "sites": [["Mg", "1a", 0, 0, 0], ["Ag", "1d", "1/3", "2/3", 0.5], ["Au", "3j", 0.4997, 0.5003, 0], ["Au", "3k", 0.8349, 0.1651, 0.5]], "relaxed_in": "r²SCAN", "starting_structure": "a calculated one from the Alexandria database"}, "ground_state": {"method": "r²SCAN", "program": "our DFT code", "energy_above_hull_meV_per_atom": 12, "magnetic_order": "none"}, "notes_on_the_results": {"notes": ["Within 1.5 eV of the Fermi level the density of states, per eV and atom and averaged over about 0.1 eV, is highest (0.34) at −0.15 eV. Within 1.5 eV of the Fermi level it is lowest (0.21) at −0.65 eV.", "The rest of the states lies in shells that aren't named, such as most elements' outer s, or in no orbital, as between the atoms. At the Fermi level it is so large that the named shells are a poor description. Most metals' empty p shells aren't projected on, so their neighbours' counts and shares take in part of that weight."]}, "run_times": {"this_property": ["Our DFT code, r²SCAN single point with density of states (8 atoms, 392 k-points, 2,366-point k-mesh for the density of states): 59 s on 4 vCPUs (AMD EPYC)."]}}